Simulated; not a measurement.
{"formula": "Ag7Ga2Al2", "space_group": "Imm2", "property": "plasma frequency and Fermi velocity", "method": {"name": "r²SCAN", "program": "The DFT code and BoltzTraP2 26.3.1", "known_error": "In our tests on 28 metals, its plasma frequencies missed the measured ones by 13% in the median and were mostly too high, most of all in the magnets Fe and FeSn, at 1.7 and 2.6 times the measured."}, "notes": ["BoltzTraP2 interpolated the bands from 3526 irreducible k-points. The sums over the Fermi surface are at 300 K, without spin–orbit coupling. The plasma frequency is Drude's, unscreened. All electrons are taken to have one mean free path λ, which isn't calculated. Correlations that make electrons heavier are left out."], "structure": {"cell": {"a": 4.342, "b": 12.661, "c": 6.815}, "sites": [["Ag", "2a", 0, 0, 0], ["Ag", "4d", 0, 0.1568, 0.3077], ["Ag", "4d", 0, 0.3488, 0.5272], ["Ag", "4d", 0, 0.3594, 0.0914], ["Ga", "4d", 0, 0.1887, 0.8086], ["Al", "2a", 0, 0, 0.5903], ["Al", "2b", 0, 0.5, 0.7967]], "relaxed_in": "r²SCAN", "starting_structure": "a calculated one from the Alexandria database"}, "values": {"plasma_frequency_eV": 6.03, "rms_fermi_velocity_1e5_m_per_s": 9.63, "resistivity_times_mean_free_path_1e-16_ohm_m2": 14.0, "lowest_plasma_frequency_eV": 5.45, "highest_plasma_frequency_eV": 6.81, "resistivity_times_mean_free_path_along_best_axis_1e-16_ohm_m2": 11.5, "resistivity_times_mean_free_path_along_worst_axis_1e-16_ohm_m2": 17.3}, "ground_state": {"method": "r²SCAN", "program": "dft", "energy_above_hull_meV_per_atom": 57, "magnetic_order": "none"}, "notes_on_the_results": {"notes": ["The plasma frequency is 6.81 eV along a, 5.72 along b and 5.45 along c, with a root mean square of 6.03. On their own k-mesh, these sums have 0.26 states per eV and atom at the Fermi level.", "The resistivity times λ is 11.5 × 10⁻¹⁶ Ω m² along a, 14.6 along b and 17.3 along c, with a harmonic mean of 14.0."]}, "run_times": {"this_property": ["r²SCAN single point with band energies, 13 runs (11 atoms, 240 k-points): from 12 s (bands at 77 k-points) to 60 s (bands at 320 k-points) on 16 vCPUs (AMD EPYC), summing to 8.1 min.", "BoltzTraP2, band interpolation and Boltzmann transport, 4 runs (11 atoms, 6 bands): from 12 s (188 irreducible k-points) to 15 s (1,272 irreducible k-points) on 4 vCPUs (AMD EPYC), summing to 54 s.", "BoltzTraP2, band interpolation and Boltzmann transport (11 atoms, 6 bands, 3,526 irreducible k-points): 47 s on 32 vCPUs (AMD EPYC).", "Together these used 2.6 vCPU-hours."]}}